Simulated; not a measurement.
{"series": "added HX (0.8 per nm², or 1/8 for each (1×1) cell of the unreconstructed face), on Si₀.₅Ge₀.₅(100)-(2×1), with one H on each dimer atom", "what_changes": "the halogen X", "about": "These values are gathered from the members' own records, and the series may have further members that aren't given here. A pair of members is compared in the methods that have both. The methods disagree on it if two put it in opposite orders, each by more than any stated margin, and it's otherwise too close to tell if one is within that margin. Signs are counted likewise. A percentage is null where the mean size is within the margin. Agreement between methods doesn't show that they're right.", "quantities": [{"quantity": "the mean energy of HX(g) → HX(surface, split or whole), in eV", "methods_and_checks": ["r²SCAN+rVV10, on the lowest structures that a search on learned potentials and DFT's relaxations found. A mean or a change counts from the starting surface. RPBE, rev-vdW-DF2 and HSE06 are single points on the r²SCAN+rVV10 structures and lattice, and of those only rev-vdW-DF2 has dispersion. The cell keeps the untreated lattice, so a modified layer can be strained. Energies have no zero-point, thermal or spin–orbit terms, and none is a barrier. Against measurements, r²SCAN+rVV10 overbound atoms on metals by a mean 12% of their bonds (28% for halogens), where RPBE erred by 5%, and its shifts of levels were off by 38%. Both missed our marks. No binding energy was checked on a semiconductor."], "members": [{"member": "F", "note": "Back bonds broken in the cell: 1. Added atoms that lie beneath a neighbour: 0. Still whole: 0 of the 1 HF.", "r²SCAN+rVV10": -1.21, "RPBE": -0.68, "rev-vdW-DF2": -1.08, "HSE06": -0.9}, {"member": "Cl", "note": "Back bonds broken in the cell: 1. Added atoms that lie beneath a neighbour: 0. Still whole: 0 of the 1 HCl.", "r²SCAN+rVV10": -0.99, "RPBE": -0.49, "rev-vdW-DF2": -0.92, "HSE06": -0.7}], "agreement": {"margin": 0.03, "all methods": {"on_each_member's_sign": {"agree": 2, "disagree": 0}, "on_each_pair's_order": {"agree": 1, "disagree": 0}}, "RPBE against r²SCAN+rVV10": {"on_each_member's_sign": {"agree": 2, "disagree": 0}, "on_each_pair's_order": {"agree": 1, "disagree": 0}, "mean_difference": 0.515, "mean_absolute_difference_as_percent_of_the_mean_size": 46.8, "mean_absolute_difference_in_changes_between_members_as_percent_of_their_mean_size": 13.6}, "rev-vdW-DF2 against r²SCAN+rVV10": {"on_each_member's_sign": {"agree": 2, "disagree": 0}, "on_each_pair's_order": {"agree": 1, "disagree": 0}, "mean_difference": 0.1, "mean_absolute_difference_as_percent_of_the_mean_size": 9.1, "mean_absolute_difference_in_changes_between_members_as_percent_of_their_mean_size": 27.3}, "HSE06 against r²SCAN+rVV10": {"on_each_member's_sign": {"agree": 2, "disagree": 0}, "on_each_pair's_order": {"agree": 1, "disagree": 0}, "mean_difference": 0.3, "mean_absolute_difference_as_percent_of_the_mean_size": 27.3, "mean_absolute_difference_in_changes_between_members_as_percent_of_their_mean_size": 9.1}}}, {"quantity": "the rise of the vacuum level over the slab's inside, in eV", "methods_and_checks": ["r²SCAN+rVV10, on the lowest structures that a search on learned potentials and DFT's relaxations found. A mean or a change counts from the starting surface. RPBE, rev-vdW-DF2 and HSE06 are single points on the r²SCAN+rVV10 structures and lattice, and of those only rev-vdW-DF2 has dispersion. The cell keeps the untreated lattice, so a modified layer can be strained. Energies have no zero-point, thermal or spin–orbit terms, and none is a barrier. Against measurements, r²SCAN+rVV10 overbound atoms on metals by a mean 12% of their bonds (28% for halogens), where RPBE erred by 5%, and its shifts of levels were off by 38%. Both missed our marks. No binding energy was checked on a semiconductor. A rebuilt layer's shift of levels depends on the structure that its search ended in, which all the methods share. In 76 such layers a second search moved it by a mean 22% (0.24 eV) in r²SCAN+rVV10, and by up to 2 eV, with a change of sign. It moved 78 plain overlayers' shifts by a mean 4%, and seven of those by 0.05 to 0.5 eV."], "members": [{"member": "F", "r²SCAN+rVV10": 0.07, "RPBE": 0.06, "rev-vdW-DF2": 0.07, "HSE06": 0.08}, {"member": "Cl", "r²SCAN+rVV10": 0.19, "RPBE": 0.18, "rev-vdW-DF2": 0.18, "HSE06": 0.2}], "agreement": {"margin": 0.03, "all methods": {"on_each_member's_sign": {"agree": 2, "disagree": 0}, "on_each_pair's_order": {"agree": 1, "disagree": 0}}, "RPBE against r²SCAN+rVV10": {"on_each_member's_sign": {"agree": 2, "disagree": 0}, "on_each_pair's_order": {"agree": 1, "disagree": 0}, "mean_difference": -0.01, "mean_absolute_difference_as_percent_of_the_mean_size": 7.7, "mean_absolute_difference_in_changes_between_members_as_percent_of_their_mean_size": 0.0}, "rev-vdW-DF2 against r²SCAN+rVV10": {"on_each_member's_sign": {"agree": 2, "disagree": 0}, "on_each_pair's_order": {"agree": 1, "disagree": 0}, "mean_difference": -0.005, "mean_absolute_difference_as_percent_of_the_mean_size": 3.8, "mean_absolute_difference_in_changes_between_members_as_percent_of_their_mean_size": 8.3}, "HSE06 against r²SCAN+rVV10": {"on_each_member's_sign": {"agree": 2, "disagree": 0}, "on_each_pair's_order": {"agree": 1, "disagree": 0}, "mean_difference": 0.01, "mean_absolute_difference_as_percent_of_the_mean_size": 7.7, "mean_absolute_difference_in_changes_between_members_as_percent_of_their_mean_size": 0.0}}}]}